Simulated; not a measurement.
{"formula": "La2Zr2O7", "space_group": "Fd-3m", "property": "the elastic constants, and the bulk, shear and Young's moduli, in a hybrid", "method": {"name": "small strains in a hybrid, starting from the crystal as relaxed in PBE0", "program": "dft", "run_in": "PBE0", "as_run": ["The DFT code strained the relaxed crystal in PBE0. Its stresses are corrected for a coarse k-mesh by runs of r²SCAN."], "in_general": "The crystal is strained slightly along each independent direction, in the hybrid that relaxed it and its own magnetic order. Each cell's atoms are relaxed on a coarse k-mesh, and r²SCAN's change of stress on a fine one corrects for that, except in a magnetic or correlated insulator, or where a strain nearly closes r²SCAN's gap. The moduli are Hill's means at 0 K. The DFT code relaxes the crystal and each strained cell's atoms, and gives the stresses. Our own scripts combine them and fit the constants."}, "notes": ["The DFT code strained the relaxed crystal in PBE0. Its stresses are corrected for a coarse k-mesh by runs of r²SCAN."], "values": {"bulk_modulus_in_GPa": 172, "shear_modulus_in_GPa": 92, "Young's_modulus_in_GPa": 235}, "structure": {"origin_choice": 2, "cell": {"a": 10.784}, "sites": [["La", "16c", 0, 0, 0], ["Zr", "16d", 0.5, 0.5, 0.5], ["O", "8a", 0.125, 0.125, 0.125], ["O", "48f", 0.4186, 0.125, 0.125]], "relaxed_in": "PBE0", "starting_structure": "a measured one from the Crystallography Open Database"}, "notes_on_the_results": {"notes": ["Elastic constants in GPa (atoms relaxed under strains of about 1%): C₁₁ = 289, C₁₂ = 114, C₄₄ = 95.5.", "A polycrystal, by Hill's mean: bulk modulus 172 GPa, shear modulus 92.1 GPa, Young's modulus 235 GPa, Poisson's ratio 0.27.", "Held at PBE0's lattice and not its own, and with its atoms relaxed, r²SCAN gives a bulk modulus of 176 GPa and a shear modulus of 90.5 GPa."]}, "run_times": {"this_calculation": ["r²SCAN relaxation in a fixed cell for the elastic constants (22 atoms, 4×4×4 k-mesh, 3 steps): 12 s on 4 vCPUs (AMD EPYC).", "r²SCAN relaxation in a fixed cell for the elastic constants, 2 runs (22 atoms, 4×4×4 k-mesh, 3 steps): 10 to 12 s each on 16 vCPUs.", "PBE0 relaxation in a fixed cell for the elastic constants, 2 runs (22 atoms, 2×2×2 k-mesh, 3 steps): 11 to 39 s each on 16 vCPUs.", "r²SCAN single point for the elastic constants, 4 runs (22 atoms): from 7 s (2×2×2 k-mesh) to 15 s (4×4×4 k-mesh) on 4 vCPUs (AMD EPYC), summing to 38 s.", "Together these used 23 vCPU-minutes."]}}